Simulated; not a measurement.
{"formula": "CaMn2Ga9", "space_group": "P6/mmm", "property": "orbital make-up of the electronic states", "method": {"name": "r²SCAN, with Löwdin's projections of the states", "program": "our DFT code", "known_error": "In our tests on 61 crystals, our DFT code and VASP agreed within 0.05 eV on a centre and 1 point on a share nine times in ten, but another choice of orbitals often changes a share by 10 to 60% of itself, and typically moves a centre by 0.1 eV, or by 0.3 for an early metal's d and 0.7 for a metal's p."}, "notes": ["Our DFT code projects the states on free atoms' orbitals, made orthogonal by Löwdin's method, and our own script averages over energy, so counts and shares are approximate.", "A shell's centre is the mean energy of the middle 80% of its filled states, over all its element's atoms, and its marks are the means around their 10% and 90% points. Its count includes its share of the bonds, so a formally empty shell has one too.", "Energies are from the Fermi level, and states are counted down to −12 eV, or −17 for Ga 4s and Ga 4p. A shell may have gaps between its marks, so its centre is a mean and needn't be a level. Weight in a distant band can pull a mark far out, and the centre too.", "Densities of states are of both spins, and are converged to about 5%, except beside narrow peaks and in dips. Those at the Fermi level are averaged over about 0.1 eV, so beside a steep edge they take in its tail.", "The rest of the states lies in shells that aren't named, such as most elements' outer s, or in no orbital, as between the atoms. Most metals' empty p shells aren't projected on, so their neighbours' counts and shares take in part of that weight.", "The empty d shell of Ca is projected on for the shares, and not for the counts.", "The d shell of Ca is wide enough to take in part of the neighbours' states, so its weight at the Fermi level can be too high.", "The remaining notes are on the crystal's structure and ground state.", "r²SCAN can give a metal moments that are too large, or that the real one lacks, and can choose the wrong order."], "values": {"filled_shells": {"Mn 3d": {"electrons_per_atom": 5.9, "centre_eV": -2.1, "lower_mark_eV": -4.0, "upper_mark_eV": -0.5}, "Ga 4s": {"electrons_per_atom": 1.1, "centre_eV": -6.06, "lower_mark_eV": -9.8, "upper_mark_eV": -2.1}, "Ga 4p": {"electrons_per_atom": 2.1, "centre_eV": -3.58, "lower_mark_eV": -8.5, "upper_mark_eV": -0.7}}, "states_at_the_fermi_level_per_eV_per_atom": 0.36, "mean_states_per_eV_per_atom_in_ranges_from_the_fermi_level": {"−1.5 to 0 eV": 0.54, "−0.3 to 0 eV": 0.4, "0 to 0.3 eV": 0.32, "0 to 1.5 eV": 0.34}, "shares_at_the_fermi_level_percent": {"Ga 4p": 48, "Mn 3d": 40, "Ga 4s": 6, "Ca 3d": 3, "the rest": 3}, "states_at_the_fermi_level_per_eV_per_atom_of_its_element": {"Ca 3d": 0.13, "Mn 3d": 0.85, "Ga 4s": 0.028, "Ga 4p": 0.23}}, "structure": {"cell": {"a": 8.115, "c": 3.712}, "sites": [["Ca", "1a", 0, 0, 0], ["Mn", "2c", "1/3", "2/3", 0], ["Ga", "3f", 0.5, 0, 0], ["Ga", "6m", 0.2024, 0.4048, 0.5]], "relaxed_in": "r²SCAN", "starting_structure": "a calculated one from the Alexandria database"}, "ground_state": {"method": "r²SCAN", "program": "our DFT code", "energy_above_hull_meV_per_atom": 109, "magnetic_order": "antiferromagnetic"}, "notes_on_the_results": {"notes": ["Within 1.5 eV of the Fermi level the density of states, per eV and atom and averaged over about 0.1 eV, is highest (0.63) at −1.05 eV. Within 1.5 eV of the Fermi level it is lowest (0.20) at +0.60 eV."]}, "run_times": {"this_property": ["Our DFT code, r²SCAN single point with density of states, 2 runs (12 atoms, 250 k-points, 1,800-point k-mesh for the density of states, spin-polarised): 1.9 to 3.2 min each on 16 vCPUs (Intel Xeon).", "Of these, the runs added for the analysis of the shells (methods run: r²SCAN) used 51 vCPU-minutes.", "Of these, the runs added for the analysis of the Fermi level (methods run: r²SCAN) used 30 vCPU-minutes.", "A calculation may also rest on runs that weren't added for it."]}}